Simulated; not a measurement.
{"material": "amorphous SiO₂/largely crystalline HfO₂ with an oxide layer of 50% Al and 50% Tm", "family": "dipole layers between amorphous silica and largely crystalline hafnia", "design": {"dopant": "Tm", "codopant": "Al", "share": 50}, "added_cations_1e14_per_cm2": {"Al": 3.63, "Tm": 3.63}, "method": "Learned potentials made this structure. NEP89 quenched the two films, and PET-MAD relaxed them, and then, with every mass set to 25 u, melted the middle of the stack at 5000 K, held it at 3200 K for 4.5 ps, cooled it to 1400 K in 9 ps and then to 100 K, and relaxed it. r²SCAN in our DFT code at 500 eV (PAW, Γ point, dipole correction) then relaxed it for up to 12 steps, towards 0.12 eV/Å. Atoms tagged 0 stayed where the potentials put them, and those tagged 2 moved as one body. The undoped stacks' and crystalline oxides' values were calculated beforehand in our DFT code, with the same PAW files. A threshold shift is the vacuum step of a blank, which is the same stack with a layer of HfO₂, less this stack's. The learned potential is poor for open 4f shells, so it melted Lu in place of Tm, and only the DFT relaxation tells the two apart. There Tm is trivalent, with its 4f electrons held in the core, so their levels are left out of the gap.", "check_against_measurements": "This method missed its check: for six elements, differences between mean shifts were 0.32 V off, where 0.25 was allowed and predicting no change gives 0.44. That supports a large change's direction, and not its size. The other quantities are unchecked. Measured with Al alone, in other stacks: +40 mV for each 10¹⁴/cm² (Suarez-Segovia et al., IEEE Electron Device Letters), and +0.12 V for 0.56 nm of its oxide (Zheng et al., IEEE Transactions on Electron Devices, 2022). No measured shift was compared for Tm.", "limits": "There is no silicon channel, gate metal or fixed charge, and the layer was put at the interface by hand. The potentials have no explicit long-range electrostatics. PET-MAD's energies favour large dipoles more than r²SCAN's do, so it probably exaggerates differences between layers. The slab's free faces can set its gap. The melt's height is fixed by an assumed volume for each oxide, which the added thickness mostly repeats.", "note": "This is one small glass. Its step scatters from glass to glass by 0.6 to 1.2 V, depending on the layer, so only the mean of many is a prediction. A state's shares are as our DFT code divides it among the atoms, and another division would give other shares.", "caution": "Some of these results are doubtful; see the notes after them.", "zero_of_the_shifts": "The blank only adds HfO₂ to HfO₂, which should shift nothing, yet its vacuum step lies 0.26 ± 0.05 V from that of the stack with no layer, for an unknown cause. So the zero of these shifts is unsure by about that much, and those from the blank were mostly more negative than the measured ones. This layer's mean shift is negative from the blank and positive from the stack with no layer, so the calculation doesn't show which way it moves a threshold.", "threshold_shift_of_all_cells_V": {"mean": -0.088, "standard_error": 0.086, "cells": 127, "mean_from_the_stack_with_no_layer": 0.173}, "r2SCAN": {"vacuum_step_hafnia_less_silica_eV": -2.363, "slab_gap_eV": 3.902, "highest_filled_state_shares": {"O": 0.95, "Si": 0.02, "Hf": 0.02, "Al": 0.01, "Tm": 0.01}, "lowest_empty_state_shares": {"O": 0.41, "Si": 0.0, "Hf": 0.59, "Al": 0.0, "Tm": 0.0}, "threshold_shift_V": 0.586, "largest_force_left_eV_per_angstrom": 0.101, "dopants": {"Al": {"effective_coordination_number": 4.35, "oxygen_bond_angstrom": 1.79, "share_of_its_oxygens_on_Si": 0.35, "share_of_its_oxygens_on_Hf": 0.76}, "Tm": {"effective_coordination_number": 4.69, "oxygen_bond_angstrom": 2.184, "share_of_its_oxygens_on_Si": 0.56, "share_of_its_oxygens_on_Hf": 0.56}}, "Si_O_Si_bridges": 40, "oxygens_on_one_Si": 16, "O_O_bonds": 0}, "structure_from_the_learned_potentials": {"cell_angstrom": [10.5, 10.5, 29.0], "elements": "O O Si O Si Si Si O O O O Si O O O O O O O Si O Si O Si O Si Si O O Si O Si O O O O O Si O O Si O Si Si O O Si O O O O Si Si O O O Si O Si O O O O O O O O Si O Si Si O O O O O Hf O O Hf Hf Hf O O Hf O O O O O Hf O O Hf Hf Hf Hf O O O O O Hf O Hf O O O Hf O O O O O O O Hf Hf Hf Hf Hf O Hf Hf O O O O O O Hf O O Hf O O O Hf O O Hf O O O O O Al O O O O O O O Al O Tm Al Al O Tm O Tm Tm", "tags": "10101110010010010110101010010010010000111011101000000100111001110110001011212111111121122221121212111121122121122222111111212111111121111221111111111111111111111111", "positions_angstrom": [[3.567, 1.366, 9.957], [4.858, 1.587, 7.581], [4.981, 6.836, 9.46], [4.294, 5.002, 6.659], [9.439, 2.453, 12.224], [2.012, 2.946, 12.861], [0.221, 5.997, 10.696], [9.667, 4.363, 6.064], [8.791, 8.791, 8.207], [9.302, 0.823, 12.332], [9.619, 6.216, 7.727], [8.195, 3.984, 6.685], [1.784, 5.767, 10.273], [8.882, 0.385, 5.112], [7.023, 5.058, 6.328], [8.606, 2.738, 10.857], [2.601, 3.229, 5.848], [5.368, 2.258, 11.775], [7.243, 4.8, 10.677], [2.325, 1.642, 5.949], [2.156, 6.288, 17.352], [7.65, 1.052, 5.958], [9.268, 8.98, 12.072], [9.894, 7.629, 8.464], [5.899, 8.298, 12.76], [5.708, 5.776, 6.916], [1.197, 8.036, 6.188], [5.86, 0.679, 16.887], [0.794, 8.129, 7.785], [0.125, 5.529, 6.633], [5.614, 8.126, 10.202], [8.999, 10.402, 8.213], [2.305, 1.253, 7.552], [2.851, 4.082, 12.042], [0.942, 1.291, 5.206], [7.701, 0.554, 7.51], [5.988, 5.991, 8.504], [3.509, 1.893, 8.458], [10.239, 3.323, 16.022], [9.215, 0.21, 9.79], [3.014, 5.546, 11.31], [0.524, 9.231, 5.335], [5.789, 9.161, 11.438], [4.152, 1.298, 11.467], [0.173, 6.106, 12.279], [8.339, 3.732, 8.281], [9.1, 7.234, 15.9], [3.242, 3.494, 8.468], [4.696, 9.592, 7.024], [5.389, 7.23, 6.255], [7.774, 2.646, 5.906], [4.857, 0.524, 6.323], [4.173, 8.086, 6.932], [9.758, 8.297, 14.915], [3.883, 7.493, 8.426], [3.593, 0.827, 5.34], [8.444, 4.094, 9.886], [3.064, 6.685, 12.441], [8.668, 10.197, 11.241], [1.544, 5.079, 7.293], [6.196, 0.616, 5.425], [7.049, 10.142, 11.134], [8.51, 3.092, 13.43], [10.137, 7.358, 10.015], [0.556, 6.672, 5.567], [0.51, 2.786, 12.206], [4.39, 5.71, 10.472], [10.387, 0.167, 5.692], [2.803, 8.039, 6.072], [2.924, 4.26, 7.063], [5.21, 1.156, 15.442], [10.269, 0.291, 7.303], [4.953, 2.812, 20.734], [8.514, 1.177, 21.039], [6.077, 4.521, 22.064], [5.097, 0.05, 14.342], [1.802, 6.267, 23.041], [5.03, 6.235, 20.584], [3.329, 0.919, 19.226], [1.66, 6.362, 19.299], [4.955, 10.202, 18.384], [1.475, 2.698, 19.47], [9.892, 4.771, 10.076], [8.422, 7.82, 21.102], [9.487, 1.019, 22.818], [3.146, 9.553, 17.416], [1.567, 6.15, 14.621], [6.075, 1.02, 22.071], [8.273, 2.768, 23.165], [3.131, 8.019, 23.002], [6.965, 6.273, 21.446], [3.611, 4.4, 16.038], [7.593, 4.177, 16.872], [1.802, 9.764, 23.044], [4.039, 7.96, 21.185], [6.965, 2.77, 21.446], [1.3, 4.84, 15.872], [8.271, 6.263, 23.161], [2.537, 4.513, 19.557], [5.179, 3.134, 17.658], [1.929, 2.802, 17.523], [7.512, 6.369, 18.954], [9.489, 4.519, 22.806], [5.398, 6.263, 16.742], [9.349, 0.886, 19.032], [3.127, 1.017, 22.992], [0.05, 2.761, 22.102], [3.178, 7.871, 19.232], [6.965, 9.771, 21.449], [8.482, 4.686, 21.012], [2.599, 9.715, 21.148], [8.27, 9.765, 23.171], [0.049, 6.266, 22.105], [0.049, 9.765, 22.114], [6.074, 8.021, 22.072], [0.762, 4.514, 23.878], [4.038, 4.526, 21.17], [4.11, 1.029, 21.2], [8.544, 2.496, 15.551], [8.627, 4.507, 18.721], [5.683, 4.378, 15.977], [6.208, 0.898, 19.377], [9.487, 8.019, 22.814], [9.187, 7.809, 19.215], [3.129, 4.521, 22.99], [3.897, 8.025, 15.14], [8.612, 8.014, 17.319], [9.549, 0.877, 15.027], [1.527, 0.094, 14.482], [2.544, 6.37, 21.208], [3.739, 7.579, 17.059], [5.041, 9.64, 20.507], [0.762, 1.019, 23.888], [10.297, 9.729, 13.704], [7.486, 6.965, 15.569], [0.723, 0.887, 20.026], [0.616, 8.267, 19.427], [1.801, 2.766, 23.039], [0.761, 8.013, 23.886], [8.354, 9.674, 19.511], [1.818, 9.884, 19.045], [10.186, 5.892, 19.119], [7.269, 3.223, 19.431], [2.574, 2.654, 21.216], [10.048, 3.039, 19.076], [3.694, 1.608, 15.875], [1.445, 6.946, 13.112], [5.867, 5.002, 14.035], [5.65, 8.418, 17.83], [1.385, 8.67, 13.006], [8.232, 1.65, 17.486], [6.248, 2.445, 15.112], [4.45, 10.158, 11.665], [0.362, 0.162, 17.738], [6.577, 2.116, 18.151], [1.766, 3.2, 14.439], [1.007, 1.431, 15.934], [3.572, 2.935, 16.989], [6.862, 7.177, 17.371], [2.89, 1.551, 12.522], [3.248, 9.652, 13.718], [9.965, 5.944, 16.287], [6.609, 3.77, 12.379], [5.673, 7.103, 14.334]]}, "structure_after_r2SCAN": {"cell_angstrom": [10.5, 10.5, 29.0], "elements": "O O Si O Si Si Si O O O O Si O O O O O O O Si O Si O Si O Si Si O O Si O Si O O O O O Si O O Si O Si Si O O Si O O O O Si Si O O O Si O Si O O O O O O O O Si O Si Si O O O O O Hf O O Hf Hf Hf O O Hf O O O O O Hf O O Hf Hf Hf Hf O O O O O Hf O Hf O O O Hf O O O O O O O Hf Hf Hf Hf Hf O Hf Hf O O O O O O Hf O O Hf O O O Hf O O Hf O O O O O Al O O O O O O O Al O Tm Al Al O Tm O Tm Tm", "tags": "10101110010010010110101010010010010000111011101000000100111001110110001011212111111121122221121212111121122121122222111111212111111121111221111111111111111111111111", "positions_angstrom": [[3.546, 1.367, 9.954], [4.858, 1.587, 7.581], [4.996, 6.857, 9.447], [4.294, 5.002, 6.659], [9.474, 2.464, 12.198], [2.038, 2.961, 12.836], [0.249, 6.005, 10.683], [9.667, 4.363, 6.064], [8.791, 8.791, 8.207], [9.327, 0.838, 12.309], [9.619, 6.216, 7.727], [8.195, 3.984, 6.685], [1.822, 5.816, 10.276], [8.882, 0.385, 5.112], [7.023, 5.058, 6.328], [8.624, 2.764, 10.848], [2.601, 3.229, 5.848], [5.395, 2.275, 11.717], [7.309, 4.854, 10.659], [2.325, 1.642, 5.949], [2.151, 6.283, 17.321], [7.65, 1.052, 5.958], [9.251, 8.986, 12.073], [9.894, 7.629, 8.464], [5.887, 8.321, 12.715], [5.708, 5.776, 6.916], [1.197, 8.036, 6.188], [5.872, 0.686, 16.852], [0.794, 8.129, 7.785], [0.125, 5.529, 6.633], [5.643, 8.165, 10.154], [8.999, 10.402, 8.213], [2.305, 1.253, 7.552], [2.875, 4.102, 12.027], [0.942, 1.291, 5.206], [7.701, 0.554, 7.51], [5.988, 5.991, 8.504], [3.509, 1.893, 8.458], [10.249, 3.326, 16.013], [9.233, 0.216, 9.787], [3.044, 5.575, 11.314], [0.524, 9.231, 5.335], [5.803, 9.19, 11.396], [4.171, 1.32, 11.438], [0.196, 6.096, 12.272], [8.339, 3.732, 8.281], [9.077, 7.246, 15.868], [3.242, 3.494, 8.468], [4.696, 9.592, 7.024], [5.389, 7.23, 6.255], [7.774, 2.646, 5.906], [4.857, 0.524, 6.323], [4.173, 8.086, 6.932], [9.754, 8.316, 14.904], [3.883, 7.493, 8.426], [3.593, 0.827, 5.34], [8.489, 4.118, 9.866], [3.09, 6.692, 12.47], [8.681, 10.209, 11.232], [1.544, 5.079, 7.293], [6.196, 0.616, 5.425], [7.062, 10.177, 11.128], [8.565, 3.108, 13.414], [10.139, 7.357, 10.016], [0.556, 6.672, 5.567], [0.545, 2.79, 12.168], [4.427, 5.752, 10.494], [10.387, 0.167, 5.692], [2.803, 8.039, 6.072], [2.924, 4.26, 7.063], [5.238, 1.168, 15.401], [10.269, 0.291, 7.303], [4.942, 2.827, 20.692], [8.509, 1.201, 20.994], [6.065, 4.532, 22.013], [5.135, 0.054, 14.308], [1.79, 6.279, 22.99], [5.015, 6.246, 20.54], [3.323, 0.935, 19.188], [1.644, 6.377, 19.257], [4.947, 10.225, 18.336], [1.478, 2.706, 19.423], [9.953, 4.759, 10.056], [8.412, 7.827, 21.056], [9.475, 1.03, 22.768], [3.136, 9.565, 17.394], [1.57, 6.181, 14.617], [6.063, 1.032, 22.02], [8.261, 2.78, 23.114], [3.12, 8.03, 22.951], [6.953, 6.285, 21.395], [3.626, 4.414, 15.99], [7.596, 4.198, 16.84], [1.79, 9.776, 22.994], [4.024, 7.971, 21.135], [6.954, 2.781, 21.395], [1.299, 4.856, 15.845], [8.259, 6.274, 23.11], [2.518, 4.527, 19.523], [5.189, 3.138, 17.613], [1.953, 2.82, 17.486], [7.492, 6.382, 18.918], [9.477, 4.531, 22.755], [5.38, 6.277, 16.709], [9.349, 0.903, 18.988], [3.116, 1.028, 22.941], [0.038, 2.772, 22.052], [3.161, 7.868, 19.191], [6.953, 9.782, 21.398], [8.479, 4.699, 20.966], [2.586, 9.72, 21.103], [8.259, 9.776, 23.121], [0.038, 6.278, 22.054], [0.037, 9.776, 22.063], [6.063, 8.032, 22.022], [0.75, 4.525, 23.828], [4.021, 4.538, 21.123], [4.104, 1.045, 21.15], [8.565, 2.503, 15.514], [8.629, 4.518, 18.675], [5.703, 4.394, 15.939], [6.205, 0.916, 19.347], [9.475, 8.03, 22.764], [9.177, 7.823, 19.177], [3.118, 4.532, 22.94], [3.871, 8.057, 15.116], [8.591, 8.03, 17.286], [9.564, 0.887, 15.012], [1.531, 0.131, 14.414], [2.53, 6.382, 21.167], [3.729, 7.586, 17.018], [5.033, 9.647, 20.453], [0.75, 1.03, 23.837], [10.299, 9.743, 13.686], [7.465, 6.984, 15.529], [0.721, 0.899, 19.991], [0.602, 8.283, 19.391], [1.789, 2.777, 22.988], [0.749, 8.025, 23.835], [8.347, 9.692, 19.492], [1.807, 9.892, 19.005], [10.171, 5.914, 19.083], [7.267, 3.237, 19.389], [2.567, 2.669, 21.176], [10.051, 3.054, 19.042], [3.714, 1.618, 15.827], [1.455, 6.959, 13.104], [5.906, 5.007, 14.004], [5.633, 8.431, 17.796], [1.38, 8.678, 12.985], [8.229, 1.668, 17.455], [6.272, 2.454, 15.08], [4.469, 10.184, 11.633], [0.36, 0.181, 17.704], [6.579, 2.125, 18.117], [1.774, 3.213, 14.411], [1.043, 1.452, 15.895], [3.589, 2.953, 16.936], [6.84, 7.192, 17.338], [2.933, 1.573, 12.519], [3.259, 9.684, 13.661], [9.944, 5.957, 16.256], [6.656, 3.787, 12.336], [5.629, 7.109, 14.276]]}, "notes_on_the_results": {"known_limit": "Where our DFT code holds a lanthanide's 4f shell in the core, it uses pslibrary's PAW files with an added f projector. That projector was set by agreement with VASP, so a repeat in VASP isn't wholly independent. "}, "run_times": ["melt and quench of 2 cells with the learned potential PET-MAD, 64 runs (164 atoms): 3,037 to 5,929 s each on 4 vCPUs (AMD EPYC, Intel Xeon).", "r²SCAN relaxation in our DFT code, 127 runs (164 atoms): 94 to 840 s each on 16 vCPUs (AMD EPYC, Intel Xeon).", "HSE06 single point in our DFT code, 4 runs (164 atoms): 530 to 1,198 s each on 16 vCPUs (AMD EPYC, Intel Xeon)."]}